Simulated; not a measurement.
{"formula": "Y2Cu2In", "space_group": "P4/mbm", "property": "relaxed structure and formation energy", "method": {"name": "r²SCAN", "program": "dft", "known_error": "On alloys and other crystals with few anions or none in our tests, it missed measured formation enthalpies by 0.05 eV per atom and volumes by 1.5% on average."}, "notes": ["A learned potential took the relaxation's first steps, and DFT finished it. No distortion of lower symmetry was looked for, except any that an order of spins or orbitals brings, so the crystal may be unstable against one.", "The hull is built from a list of measured and predicted phases of these elements, in the same method. Most of those were relaxed by a learned potential and then loosely by DFT, which in a few left the potential's cell as it was.", "In our tests the cohesive energies of 22 transition metals missed by 0.4 eV per atom on average, and a compound carries its elements' errors in proportion.", "The states at the Fermi level are averaged over about 0.1 eV.", "The formation energy is relative to hcp Y (ferromagnetic in r²SCAN, unlike the real metal; the moments lower it by about 40 meV per atom), fcc Cu and tetragonal In.", "Our list of phases has no other structure of this formula, so none was compared."], "structure": {"cell": {"a": 7.503, "c": 3.744}, "sites": [["Y", "4g", 0.1739, 0.6739, 0], ["Cu", "4h", 0.381, 0.881, 0.5], ["In", "2b", 0, 0, 0.5]], "relaxed_in": "r²SCAN", "before_relaxation": {"source": "a calculated one from the Materials Project", "space_group": "P4/mbm", "cell": {"a": 7.467, "c": 3.791}, "sites": [["Y", "4g", 0.1728, 0.6728, 0], ["Cu", "4h", 0.3801, 0.8801, 0.5], ["In", "2b", 0, 0, 0.5]]}}, "values": {"formation_energy_eV_per_atom": -0.432, "energy_above_hull_meV_per_atom": 0, "cohesive_energy_eV_per_atom": 4.12, "band_gap_eV": 0.0, "states_at_fermi_level_per_eV_per_atom": 0.8, "unenhanced_sommerfeld_coefficient_mJ_per_K2_per_mol_of_atoms": 1.89, "density_g_per_cm3": 6.61, "volume_Å3_per_atom": 21.08, "magnetic_order": "none", "dimensions_of_bonding": 3, "is_polar": false, "nearest_neighbours_Å": {"Cu–Cu": 2.53, "Y–Cu": 2.89, "Cu–In": 2.99}, "neighbours": {"Y": "6 Cu (2 at 2.89 and 4 at 2.92 Å), 4 In at 3.35 Å and 3 Y (1 at 3.69 and 2 at 3.74 Å)", "Cu": "1 Cu at 2.53 Å, 6 Y (2 at 2.89 and 4 at 2.92 Å) and 2 In at 2.99 Å", "In": "4 Cu at 2.99 Å and 8 Y at 3.35 Å"}, "shortest_distances_of_other_pairs_Å": {"In–In": 3.74}, "lowest_mixture_of_other_formulas": [{"formula": "YCu2", "space_group": "Imma", "share_of_atoms": 0.45, "formation_energy_eV_per_atom": -0.244, "structure_is_from": "the Materials Project"}, {"formula": "YCuIn", "space_group": "P-62m", "share_of_atoms": 0.3, "formation_energy_eV_per_atom": -0.5, "structure_is_from": "the Materials Project"}, {"formula": "Y3In2", "space_group": "I4/mcm", "share_of_atoms": 0.25, "formation_energy_eV_per_atom": -0.592, "structure_is_by_analogy": true}], "energy_above_that_mixture_meV_per_atom": -25}, "notes_on_the_results": {"notes": ["The relaxed crystal is itself among the listed phases, one from the Materials Project, and the Materials Project or the COD lists a sample in its space group.", "No lower state came from starting with parallel or opposed spins."]}, "run_times": {"relaxation_and_ground_state": ["r²SCAN single point, 12 runs: from 6 s (10 atoms, 160 k-points, light settings) to 5.7 min (10 atoms, 160 k-points, spin-polarised, light settings) on 4 vCPUs, summing to 17 min.", "r²SCAN single point, 5 runs (20 atoms, 96 k-points, spin-polarised, light settings): 14 to 44 s each on 16 vCPUs, summing to 2.3 min.", "r²SCAN relaxation (10 atoms, 180 k-points, 5 steps): 78 s on 4 vCPUs (Intel Xeon Platinum 8488C).", "r²SCAN single point with band energies (10 atoms, 216 k-points, bands at 128 k-points): 30 s on 4 vCPUs (Intel Xeon 6975P-C).", "Together these used 1.9 vCPU-hours."]}}